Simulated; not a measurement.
{"formula": "KSrAs", "space_group": "Pnma", "property": "electric field gradients and quadrupole couplings", "method": {"name": "r²SCAN+rVV10", "program": "dft", "known_error": "In our tests on 74 crystals, 83 quadrupole couplings of various elements lay typically 10% from the measured ones, and within 25% four times in five, though small ones can be far off."}, "notes": ["The gradients are for atoms at rest. Vzz is the tensor's principal value of largest size. A coupling is the size of eQVzz/h, for the isotope's tabulated quadrupole moment Q (Stone, IAEA, INDC(NDS)-0833, 2021).", "The remaining notes are on the crystal's structure and ground state.", "The gap in r²SCAN+rVV10 is typically 20 to 30% too narrow, by our tests."], "caution": "Some of these results are doubtful; see the notes after them.", "structure": {"cell": {"a": 8.516, "b": 5.184, "c": 9.069}, "sites": [["K", "4c", 0.0139, 0.25, 0.1745], ["Sr", "4c", 0.1538, 0.25, 0.5854], ["As", "4c", 0.2866, 0.25, 0.9031]], "relaxed_in": "r²SCAN+rVV10", "starting_structure": "a calculated one from the Open Quantum Materials Database"}, "values": {"sites": {"K": {"Vzz_1e21_V_per_m2": -0.82, "asymmetry": 0.82, "isotope": "39K", "quadrupole_coupling_size_MHz": 1.2, "highest_NQR_line_MHz": 0.665}, "Sr": {"Vzz_1e21_V_per_m2": 3.18, "asymmetry": 0.44, "isotope": "87Sr", "quadrupole_coupling_size_MHz": 23.4, "highest_NQR_line_MHz": 3.84}, "As": {"Vzz_1e21_V_per_m2": 1.85, "asymmetry": 0.3, "Vzz_axis": "towards a neighbouring K", "isotope": "75As", "quadrupole_coupling_size_MHz": 13.9, "highest_NQR_line_MHz": 7.08}}}, "ground_state": {"method": "r²SCAN+rVV10", "program": "dft", "energy_above_hull_meV_per_atom": 0, "magnetic_order": "none"}, "notes_on_the_results": {"notes": ["By Löwdin's projections, As's p orbital along the axis of Vzz holds 1.45 electrons, and the two across it 1.44 each on average. These counts move charge from anions to cations, so they compare only between sites with like neighbours, and to about 0.03 electron. In our tests an imbalance of under 0.2 electron followed the gradient poorly.", "Where the asymmetry is near 1, Vzz's sign and axis say little.", "The remaining notes are on the crystal's structure and ground state.", "Only estimates put some other structures of this formula higher, so one may still be lower. They rest partly on stored DFT results in the DFT code's r²SCAN and the DFT code's r²SCAN+rVV10, shifted by a fit to the scale of the DFT code's r²SCAN+rVV10, and partly on a structure that a learned potential relaxed, and DFT didn't."]}, "run_times": {"this_property": ["r²SCAN+rVV10 single point with electric field gradients (12 atoms, 90 k-points): 34 s on 4 vCPUs (Intel Xeon).", "r²SCAN+rVV10 single point (12 atoms, 90 k-points): 72 s on 4 vCPUs (Intel Xeon).", "Together these used 7.1 vCPU-minutes."]}}